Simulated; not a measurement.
{"formula": "FePd8Pt2", "space_group": "C2/m", "property": "Bader charges", "method": {"name": "r²SCAN, with Bader's analysis of the density", "program": "our DFT code", "known_error": "In our tests on over 100 crystals, our DFT code's and VASP's mean charges of an element differed by 0.01 e in the median, and by about 0.3 e at most, in perchlorates, where our DFT code's match a calculation with all the electrons."}, "notes": ["Sites are numbered by element in the order of the structure's list, and are given only where an element's atoms differ by 0.05 e or more.", "A Bader charge is not an oxidation state: in a salt it's usually smaller, and in an alloy it also counts how the atoms share the space.", "Our own script averages the atoms' charges, and gives any maximum of the density on a bond between two like atoms of a non-metal or metalloid to those atoms.", "Electrons between the atoms, as in an electride, count as an atom's unless the density has a maximum there.", "The values leave out spin–orbit coupling.", "The remaining notes are on the crystal's structure and ground state.", "r²SCAN puts the magnetic metals Cr, Fe and Co too low in energy beside many of their compounds, so one that has been made can seem unstable, most of all where that element is among its competing phases.", "r²SCAN can give a metal moments that are too large, or that the real one lacks, and can choose the wrong order."], "structure": {"cell": {"a": 14.072, "b": 3.894, "c": 6.142, "beta": 104.85}, "sites": [["Fe", "2a", 0, 0, 0], ["Pd", "4i", 0.0891, 0, 0.4436], ["Pd", "4i", 0.1799, 0, 0.9083], ["Pd", "4i", 0.367, 0, 0.8252], ["Pd", "4i", 0.4557, 0, 0.2683], ["Pt", "4i", 0.2749, 0, 0.3675]], "relaxed_in": "r²SCAN", "starting_structure": "a calculated one from the Alexandria database"}, "values": {"mean_charges_e": {"Fe": 0.89, "Pd": -0.06, "Pt": -0.19}, "charges_of_unlike_sites_e": {"Pd1": -0.03, "Pd2": -0.03, "Pd3": -0.08, "Pd4": -0.11}, "mean_basin_volumes_Å3": {"Fe": 10.6, "Pd": 14.9, "Pt": 16.6}}, "ground_state": {"method": "r²SCAN", "program": "our DFT code", "energy_above_hull_meV_per_atom": 18, "magnetic_order": "ferromagnetic"}, "run_times": {"this_property": ["Our DFT code, r²SCAN single point with Bader charges (11 atoms, 600 k-points, spin-polarised): 75 s on 16 vCPUs (AMD EPYC)."]}}